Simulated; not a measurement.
{"material": "amorphous SiO₂/largely crystalline HfO₂ with an oxide layer of 75% W and 25% Y", "family": "dipole layers between amorphous silica and largely crystalline hafnia", "design": {"dopant": "Y", "codopant": "W", "share": 75}, "added_cations_1e14_per_cm2": {"W": 5.44, "Y": 1.81}, "method": "Learned potentials made this structure. NEP89 quenched the two films, and PET-MAD relaxed them, and then, with every mass set to 25 u, melted the middle of the stack at 5000 K, held it at 3200 K for 4.5 ps, cooled it to 1400 K in 9 ps and then to 100 K, and relaxed it. r²SCAN at 500 eV (PAW, Γ point, dipole correction) then relaxed it for up to 12 steps, towards 0.12 eV/Å. Atoms tagged 0 stayed where the potentials put them, and those tagged 2 moved as one body. The undoped stacks' and crystalline oxides' values were calculated beforehand in the DFT code, with the same PAW files. A threshold shift is the vacuum step of a blank, which is the same stack with a layer of HfO₂, less this stack's.", "check_against_measurements": "This method missed its check: for six elements, differences between mean shifts were 0.32 V off, where 0.25 was allowed and predicting no change gives 0.44. That supports a large change's direction, and not its size. The other quantities are unchecked. No measured shift was compared for W. Measured with Y alone, in other stacks: −0.14 V for 0.1 nm of its oxide, and −0.22 V for 0.7 nm (Zheng et al., IEEE Transactions on Electron Devices, 2022).", "limits": "There is no silicon channel, gate metal or fixed charge, and the layer was put at the interface by hand. The potentials have no explicit long-range electrostatics. PET-MAD's energies favour large dipoles more than r²SCAN's do, so it probably exaggerates differences between layers. The slab's free faces can set its gap. The melt's height is fixed by an assumed volume for each oxide, which the added thickness mostly repeats.", "note": "This is one small glass. Its step scatters from glass to glass by 0.6 to 1.2 V, depending on the layer, so only the mean of many is a prediction. A state's shares are as the DFT code divides it among the atoms, and another division would give other shares.", "zero_of_the_shifts": "The blank only adds HfO₂ to HfO₂, which should shift nothing, yet its vacuum step lies 0.26 ± 0.05 V from that of the stack with no layer, for an unknown cause. So the zero of these shifts is unsure by about that much, and those from the blank were mostly more negative than the measured ones. This layer's mean shift is negative from the blank and positive from the stack with no layer, so the calculation doesn't show which way it moves a threshold.", "threshold_shift_of_all_cells_V": {"mean": -0.235, "standard_error": 0.076, "cells": 127, "mean_from_the_stack_with_no_layer": 0.027}, "r2SCAN": {"vacuum_step_hafnia_less_silica_eV": -0.788, "slab_gap_eV": 2.527, "highest_filled_state_shares": {"Si": 0.0, "O": 0.92, "Hf": 0.04, "W": 0.01, "Y": 0.02}, "lowest_empty_state_shares": {"Si": 0.03, "O": 0.37, "Hf": 0.0, "W": 0.59, "Y": 0.01}, "threshold_shift_V": -1.044, "largest_force_left_eV_per_angstrom": 0.325, "dopants": {"W": {"effective_coordination_number": 4.71, "oxygen_bond_angstrom": 1.851, "share_of_its_oxygens_on_Si": 0.25, "share_of_its_oxygens_on_Hf": 0.46}, "Y": {"effective_coordination_number": 4.93, "oxygen_bond_angstrom": 2.246, "share_of_its_oxygens_on_Si": 0.5, "share_of_its_oxygens_on_Hf": 0.17}}, "Si_O_Si_bridges": 41, "oxygens_on_one_Si": 14, "O_O_bonds": 0}, "structure_from_the_learned_potentials": {"cell_angstrom": [10.5, 10.5, 31.0], "elements": "Si O O O O Si O Si O O O O O O O O Si O O O O Si Si O Si Si Si Si O O O O O O O O O Si O O O Si Si O O O Si O Si Si Si Si O O Si O O O O O O O Si Si O O Si Si O Si O O Hf O O O Hf O O Hf O Hf Hf Hf O O O Hf Hf Hf O O O O O O O O O O O Hf O Hf Hf O O O Hf Hf O Hf O Hf O O O O O Hf Hf O O O O O Hf O O O O Hf Hf O Hf O O O O O O O Hf Hf O O O O W O Y W O O O W Y O W O O W W O O O O O O O O O O", "tags": "11111001100110100000000001110111011111111100100110011011011010110000000121211111112121121212121212212222112111111121222221222111221221112222122211111111111111111111111111111", "positions_angstrom": [[1.975, 9.183, 11.293], [7.112, 10.299, 13.833], [9.629, 10.009, 13.038], [2.867, 7.956, 10.801], [4.151, 0.302, 10.599], [8.188, 0.898, 7.118], [1.486, 5.811, 5.469], [5.17, 4.635, 10.275], [6.371, 5.348, 9.442], [5.612, 6.841, 7.465], [10.018, 4.666, 8.728], [8.449, 3.448, 10.651], [2.317, 6.038, 12.567], [2.063, 1.444, 8.089], [8.763, 8.967, 10.699], [3.98, 1.221, 6.14], [5.26, 0.381, 6.711], [0.76, 6.857, 7.784], [5.217, 0.581, 8.311], [10.128, 4.132, 6.222], [8.543, 2.496, 7.444], [6.962, 6.324, 8.264], [1.515, 7.2, 6.378], [6.756, 0.891, 6.306], [4.861, 9.972, 9.42], [2.71, 6.349, 11.061], [9.426, 2.175, 11.042], [5.649, 0.469, 14.238], [9.312, 0.175, 6.143], [5.955, 3.94, 11.59], [7.637, 6.302, 14.731], [4.182, 5.813, 10.684], [3.102, 7.544, 6.592], [0.622, 8.354, 11.77], [0.887, 6.253, 15.979], [5.478, 1.51, 13.007], [6.261, 9.403, 10.044], [2.825, 9.831, 14.193], [1.589, 10.296, 10.216], [10.306, 1.584, 9.77], [4.359, 3.299, 9.909], [8.41, 0.55, 13.221], [1.259, 4.335, 6.182], [4.125, 8.691, 8.726], [1.587, 5.729, 10.047], [7.865, 5.227, 7.398], [2.407, 1.551, 6.458], [7.8, 5.757, 11.992], [8.511, 6.136, 13.397], [0.943, 5.465, 8.605], [9.067, 4.085, 7.477], [7.731, 9.156, 9.446], [2.164, 0.732, 14.701], [0.387, 9.993, 8.008], [9.585, 8.753, 12.049], [2.123, 8.564, 14.84], [1.448, 0.438, 5.762], [8.292, 1.152, 11.699], [8.906, 1.586, 14.38], [7.754, 7.709, 8.697], [10.311, 2.634, 12.309], [8.077, 10.421, 8.463], [7.555, 4.143, 11.825], [2.456, 2.283, 14.341], [0.643, 8.482, 5.825], [5.111, 9.277, 6.386], [0.287, 9.986, 6.385], [4.492, 8.036, 7.27], [2.027, 2.975, 5.725], [0.948, 0.635, 9.009], [1.867, 4.512, 7.685], [2.928, 2.512, 12.811], [8.489, 9.702, 23.993], [1.303, 1.187, 19.865], [4.608, 9.695, 25.479], [6.101, 9.594, 21.711], [10.255, 0.913, 21.368], [4.452, 9.875, 14.304], [8.346, 2.406, 18.446], [10.13, 7.941, 21.466], [6.292, 7.946, 19.833], [4.894, 7.939, 21.396], [0.654, 0.94, 25.09], [2.453, 9.864, 20.041], [7.374, 0.953, 23.71], [3.722, 1.048, 20.058], [6.346, 4.545, 19.825], [5.905, 0.948, 25.103], [7.541, 6.231, 20.09], [3.246, 6.186, 23.999], [3.573, 9.748, 21.856], [1.799, 9.688, 25.517], [1.253, 4.213, 19.86], [4.608, 6.19, 25.48], [0.874, 6.322, 21.292], [1.8, 6.185, 25.517], [6.585, 4.059, 16.256], [7.053, 6.202, 25.531], [1.803, 2.687, 25.516], [8.832, 6.246, 21.896], [4.658, 4.446, 23.515], [0.656, 7.939, 25.094], [4.654, 0.943, 23.518], [0.655, 4.438, 25.093], [4.336, 2.037, 11.528], [5.287, 6.49, 16.446], [4.611, 2.698, 25.472], [2.797, 2.64, 18.276], [7.512, 2.882, 20.072], [7.539, 9.562, 20.162], [9.819, 0.705, 16.824], [5.156, 0.892, 21.466], [3.382, 2.814, 21.795], [10.245, 4.491, 21.379], [9.901, 0.952, 23.506], [3.312, 8.004, 20.051], [9.905, 7.947, 23.51], [4.658, 7.938, 23.521], [9.858, 9.702, 25.464], [5.905, 4.448, 25.105], [8.491, 6.202, 23.999], [3.542, 6.15, 21.789], [7.376, 7.95, 23.713], [7.054, 2.699, 25.525], [7.051, 9.699, 25.522], [9.475, 0.132, 19.653], [5.006, 4.524, 21.401], [6.736, 0.911, 20.12], [2.127, 0.938, 23.702], [9.86, 6.196, 25.472], [8.847, 2.529, 21.693], [8.489, 2.702, 23.994], [3.244, 9.689, 24.0], [0.883, 2.686, 21.639], [2.439, 6.064, 19.947], [0.916, 9.585, 21.362], [9.903, 4.45, 23.509], [2.132, 7.937, 23.709], [7.376, 4.455, 23.714], [2.128, 4.438, 23.704], [8.867, 4.564, 20.033], [9.862, 2.698, 25.466], [5.907, 7.945, 25.108], [3.244, 2.69, 23.995], [2.538, 9.898, 12.59], [5.738, 1.172, 15.688], [9.216, 7.566, 13.1], [2.685, 6.82, 17.99], [6.835, 5.791, 16.386], [3.625, 0.203, 17.44], [7.652, 2.078, 16.568], [9.761, 3.332, 14.133], [8.819, 9.719, 21.887], [3.639, 4.404, 19.888], [1.049, 9.105, 18.554], [1.012, 7.252, 17.453], [1.054, 6.962, 13.927], [9.211, 3.634, 15.764], [4.053, 1.856, 17.15], [5.967, 2.755, 21.678], [6.105, 6.24, 21.657], [9.674, 9.859, 17.886], [2.37, 2.727, 20.219], [3.494, 2.727, 15.53], [7.648, 6.182, 17.938], [5.533, 2.277, 17.99], [7.981, 3.632, 13.29], [9.877, 5.24, 13.677], [7.89, 9.651, 17.993], [10.028, 8.396, 16.782], [8.906, 7.922, 19.918], [0.276, 6.337, 18.716], [1.048, 3.108, 14.552]]}, "structure_after_r2SCAN": {"cell_angstrom": [10.5, 10.5, 31.0], "elements": "Si O O O O Si O Si O O O O O O O O Si O O O O Si Si O Si Si Si Si O O O O O O O O O Si O O O Si Si O O O Si O Si Si Si Si O O Si O O O O O O O Si Si O O Si Si O Si O O Hf O O O Hf O O Hf O Hf Hf Hf O O O Hf Hf Hf O O O O O O O O O O O Hf O Hf Hf O O O Hf Hf O Hf O Hf O O O O O Hf Hf O O O O O Hf O O O O Hf Hf O Hf O O O O O O O Hf Hf O O O O W O Y W O O O W Y O W O O W W O O O O O O O O O O", "tags": "11111001100110100000000001110111011111111100100110011011011010110000000121211111112121121212121212212222112111111121222221222111221221112222122211111111111111111111111111111", "positions_angstrom": [[2.002, 9.129, 11.224], [7.317, 10.29, 13.774], [9.827, 10.029, 12.93], [2.903, 7.935, 10.677], [4.139, 0.255, 10.625], [8.188, 0.898, 7.118], [1.486, 5.811, 5.469], [5.216, 4.628, 10.248], [6.404, 5.378, 9.455], [5.612, 6.841, 7.465], [10.018, 4.666, 8.728], [8.411, 3.399, 10.52], [2.371, 6.146, 12.56], [2.063, 1.444, 8.089], [8.747, 9.028, 10.662], [3.98, 1.221, 6.14], [5.26, 0.381, 6.711], [0.76, 6.857, 7.784], [5.217, 0.581, 8.311], [10.128, 4.132, 6.222], [8.543, 2.496, 7.444], [6.962, 6.324, 8.264], [1.515, 7.2, 6.378], [6.756, 0.891, 6.306], [4.861, 9.972, 9.42], [2.726, 6.348, 11.026], [9.456, 2.202, 10.944], [5.842, 0.46, 14.106], [9.312, 0.175, 6.143], [6.004, 3.986, 11.584], [7.768, 6.315, 14.49], [4.165, 5.742, 10.65], [3.102, 7.544, 6.592], [0.616, 8.292, 11.512], [1.068, 6.433, 15.874], [5.678, 1.473, 12.854], [6.256, 9.401, 10.038], [3.016, 9.798, 14.224], [1.615, 10.354, 10.259], [10.298, 1.593, 9.673], [4.519, 3.26, 9.796], [8.601, 0.568, 13.164], [1.259, 4.335, 6.182], [4.125, 8.691, 8.726], [1.586, 5.708, 10.049], [7.865, 5.227, 7.398], [2.407, 1.551, 6.458], [7.962, 5.775, 11.784], [8.676, 6.137, 13.192], [0.943, 5.465, 8.605], [9.067, 4.085, 7.477], [7.717, 9.16, 9.425], [2.388, 0.742, 14.583], [0.387, 9.993, 8.008], [9.651, 8.78, 11.934], [2.391, 8.618, 15.122], [1.448, 0.438, 5.762], [8.404, 1.151, 11.653], [9.1, 1.655, 14.263], [7.754, 7.709, 8.697], [10.414, 2.724, 12.126], [8.077, 10.421, 8.463], [7.623, 4.171, 11.722], [2.644, 2.298, 14.212], [0.643, 8.482, 5.825], [5.111, 9.277, 6.386], [0.287, 9.986, 6.385], [4.492, 8.036, 7.27], [2.027, 2.975, 5.725], [0.948, 0.635, 9.009], [1.867, 4.512, 7.685], [3.059, 2.477, 12.653], [9.154, 10.19, 23.602], [1.899, 1.662, 19.505], [5.273, 10.183, 25.088], [6.746, 10.056, 21.341], [10.894, 1.34, 20.979], [4.637, 9.862, 14.142], [8.828, 2.848, 18.09], [10.757, 8.407, 21.049], [6.878, 8.454, 19.415], [5.494, 8.425, 20.98], [1.32, 1.428, 24.699], [3.092, 10.359, 19.55], [8.039, 1.441, 23.319], [4.303, 1.628, 19.767], [6.93, 5.006, 19.435], [6.571, 1.436, 24.713], [8.129, 6.719, 19.689], [3.911, 6.674, 23.608], [4.23, 10.223, 21.415], [2.464, 10.176, 25.126], [1.819, 4.703, 19.492], [5.274, 6.677, 25.09], [1.523, 6.787, 21.014], [2.466, 6.673, 25.127], [6.792, 4.204, 16.146], [7.719, 6.689, 25.14], [2.469, 3.174, 25.126], [9.464, 6.742, 21.491], [5.324, 4.933, 23.125], [1.322, 8.426, 24.704], [5.32, 1.431, 23.127], [1.321, 4.926, 24.702], [4.49, 2.035, 11.431], [5.579, 6.701, 16.279], [5.277, 3.185, 25.082], [3.285, 3.072, 17.912], [8.142, 3.386, 19.761], [8.137, 10.056, 19.788], [10.66, 1.137, 16.489], [5.795, 1.367, 21.103], [4.014, 3.367, 21.458], [10.86, 4.998, 20.998], [10.566, 1.44, 23.115], [3.902, 8.472, 19.612], [10.571, 8.434, 23.12], [5.324, 8.425, 23.13], [10.524, 10.189, 25.073], [6.57, 4.936, 24.715], [9.157, 6.689, 23.608], [4.183, 6.644, 21.382], [8.042, 8.437, 23.322], [7.72, 3.187, 25.135], [7.716, 10.187, 25.132], [10.079, 0.593, 19.278], [5.607, 5.009, 21.001], [7.356, 1.399, 19.778], [2.793, 1.426, 23.311], [10.525, 6.684, 25.081], [9.516, 3.012, 21.317], [9.155, 3.19, 23.604], [3.91, 10.177, 23.609], [1.542, 3.164, 21.294], [3.009, 6.552, 19.552], [1.546, 10.027, 20.919], [10.568, 4.938, 23.119], [2.797, 8.424, 23.318], [8.041, 4.943, 23.324], [2.793, 4.925, 23.313], [9.465, 5.056, 19.663], [10.527, 3.186, 25.075], [6.572, 8.433, 24.717], [3.909, 3.177, 23.604], [2.461, 9.496, 12.712], [5.903, 1.212, 15.527], [9.297, 7.62, 12.999], [3.222, 7.2, 17.524], [7.09, 5.934, 16.196], [3.866, 0.445, 17.476], [7.889, 2.176, 16.449], [9.961, 3.417, 13.967], [9.463, 10.19, 21.499], [4.202, 4.852, 19.497], [1.597, 9.585, 18.141], [1.555, 7.697, 17.073], [1.159, 7.178, 13.87], [9.384, 3.783, 15.558], [4.42, 2.04, 16.936], [6.595, 3.246, 21.312], [6.73, 6.73, 21.244], [10.291, 10.324, 17.508], [2.943, 3.223, 19.926], [3.761, 2.795, 15.275], [8.104, 6.509, 17.561], [5.935, 2.396, 17.729], [8.13, 3.716, 13.174], [10.087, 5.316, 13.464], [8.448, 10.382, 17.541], [10.471, 8.793, 16.453], [9.478, 8.429, 19.505], [0.95, 6.997, 18.571], [1.228, 3.107, 14.403]]}, "run_times": ["melt and quench of 2 cells with the learned potential PET-MAD, 64 runs (173 atoms): 2,105 to 6,368 s each on 4 vCPUs (AMD EPYC, Intel Xeon).", "r²SCAN relaxation, 128 runs (173 atoms): 142 to 796 s each on 16 vCPUs (AMD EPYC, Intel Xeon).", "HSE06 single point, 4 runs (173 atoms): 520 to 941 s each on 16 vCPUs (AMD EPYC, Intel Xeon)."]}